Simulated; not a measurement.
{"formula": "Sr3Ga3Ge2NbO14", "space_group": "P321", "property": "Seebeck coefficient against doping and temperature", "of": {"carriers": "holes"}, "method": {"name": "Boltzmann equation at a constant relaxation time, on r²SCAN's bands with spin–orbit coupling", "program": "The DFT code and BoltzTraP2 26.3.1"}, "notes": ["BoltzTraP2 interpolated the bands from 65 k-points that symmetry leaves distinct, and misses further points near the edges by about 3 meV.", "Each mass is that of one parabolic band with as many holes and the same conductivity or Seebeck coefficient.", "The values without an axis are for grains of all orientations side by side.", "While one sign of carrier conducts, the coefficient depends on how the relaxation time changes with energy, and not on its length. The second set of values has scattering in proportion to the density of states, which in doped crystals missed measurements by more, nearly always falling short, and sometimes had the wrong sign.", "Doping only moves the Fermi level in the static crystal's bands, which is crude at 10²¹ per cm³. Phonon drag and polarons are left out, and whether the crystal can be so doped or so heated isn't calculated.", "The remaining notes are on the crystal's structure and ground state.", "In a wide-gap oxide of Ti, V, Nb, Ta, Mo or W, the gap in r²SCAN is typically 0 to 15% below the measured edge of absorption, by our tests."], "caution": "Some of these results are doubtful; see the notes after them.", "structure": {"cell": {"a": 8.39, "c": 5.12}, "sites": [["Sr", "3e", 0.4247, 0, 0], ["Ga", "3f", 0.7519, 0, 0.5], ["Ge", "2d", "1/3", "2/3", 0.4686], ["Nb", "1a", 0, 0, 0], ["O", "2d", "1/3", "2/3", 0.8034], ["O", "6g", 0.0897, 0.2183, 0.7666], ["O", "6g", 0.1587, 0.6951, 0.3201]], "relaxed_in": "r²SCAN", "starting_structure": "a calculated one from the Materials Cloud three-dimensional crystals database, as copied in the data set Massive Atomic Diversity"}, "values": {"net_doping_per_cm3": [1e+18, 1e+19, 1e+20, 1e+21], "seebeck_coefficient_microvolt_per_K": {"300 K": [753, 555, 358, 166], "600 K": [800, 602, 403, 203], "900 K": [828, 629, 431, 231]}, "seebeck_coefficient_with_scattering_by_density_of_states_microvolt_per_K": {"300 K": [653, 455, 265, 121], "600 K": [764, 565, 368, 178], "900 K": [803, 605, 406, 209]}, "seebeck_coefficient_by_axis_microvolt_per_K": {"a": {"300 K": [707, 509, 313, 129], "600 K": [792, 593, 395, 202], "900 K": [845, 647, 449, 255]}, "c": {"300 K": [767, 568, 371, 175], "600 K": [802, 604, 405, 203], "900 K": [824, 625, 427, 226]}}, "conductivity_over_relaxation_time_1e18_per_ohm_m_s": {"300 K": [0.0054, 0.054, 0.53, 4.7], "600 K": [0.0035, 0.035, 0.35, 3.2], "900 K": [0.0025, 0.025, 0.24, 2.3]}, "conductivity_over_relaxation_time_by_axis_1e18_per_ohm_m_s": {"a": {"300 K": [0.0019, 0.019, 0.18, 1.3], "600 K": [0.00097, 0.0097, 0.095, 0.84], "900 K": [0.00069, 0.0069, 0.069, 0.64]}, "c": {"300 K": [0.012, 0.12, 1.2, 12], "600 K": [0.0086, 0.086, 0.86, 8.0], "900 K": [0.006, 0.06, 0.6, 5.6]}}, "fermi_level_below_the_valence_band_top_eV": {"300 K": [-0.16, -0.1, -0.04, 0.03], "600 K": [-0.38, -0.26, -0.14, -0.02], "900 K": [-0.62, -0.44, -0.27, -0.08]}, "conductivity_mass_in_electron_masses": {"300 K": [5.2, 5.2, 5.3, 6.0], "600 K": [8.0, 8.0, 8.1, 8.8], "900 K": [11, 11, 12, 12]}, "seebeck_mass_in_electron_masses": {"300 K": [7.5, 7.5, 7.5, 7.1], "600 K": [5.4, 5.4, 5.3, 4.9], "900 K": [4.4, 4.4, 4.4, 4.2]}, "highest_power_factor_over_relaxation_time_1e10_W_per_m_K2_s": {"300 K": 13, "600 K": 13, "900 K": 12}, "doping_at_that_power_factor_per_cm3": {"300 K": 8e+20, "600 K": 1e+21, "900 K": 1e+21}, "seebeck_coefficient_at_that_power_factor_microvolt_per_K": {"300 K": 185, "600 K": 203, "900 K": 231}, "gap_of_these_bands_eV": 4.04}, "ground_state": {"method": "r²SCAN", "program": "dft", "energy_above_hull_meV_per_atom": 0, "magnetic_order": "none"}, "notes_on_the_results": {"notes": ["The holes are so heavy that they may hop rather than move in bands, which the calculation assumes.", "The bands have a gap of 4.04 eV, against a gap of 4.05 eV without spin–orbit coupling.", "Within 0.3 eV of their top, the valence bands have maxima at a point near k = (0, 0, 0.35) (2 valleys), at M (one valley, 0.05 eV lower), at A (one valley, in one spin–orbit branch, 0.09 eV lower), at A (one valley, in one spin–orbit branch, 0.10 eV lower) and further off at other points. Here k is in the reciprocal axes of the conventional cell. Valleys with a barrier of under 15 meV between them count as one. Where the coupling parts the spins, a valley that is named for a point may lie beside it.", "The highest power factor is sought among the dopings of 10¹⁷ to 10²¹ per cm³ that give the coefficient the carriers' own sign, and leave the Fermi level within 0.5 eV of the gap. At 600 and 900 K it is still rising at one of those limits."], "on_the_method": {"known_error": "In our only tests with gaps over 1 eV in r²SCAN, on three oxides and TiCoSb, whose gaps reach 2.2 eV, it fell short of all 14 measured coefficients, typically by a third."}}, "run_times": {"this_property": ["r²SCAN+SOC single point with band energies, 3 runs (23 atoms, 36 k-points): from 35 s (bands at 12 k-points) to 1.7 min (bands at 62 k-points) on 16 vCPUs (AMD EPYC), summing to 3.3 min.", "BoltzTraP2, band interpolation and Boltzmann transport (23 atoms, 40 bands, 65 irreducible k-points): 11 s on 4 vCPUs (Intel Xeon).", "BoltzTraP2, band interpolation and search for valleys (23 atoms, 40 bands, 65 irreducible k-points): 5 s on 4 vCPUs (Intel Xeon).", "Together these used 53 vCPU-minutes."]}}